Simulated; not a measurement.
{"formula": "Li4GeO4", "space_group": "Cmcm", "property": "point defect", "of": {"defect": "O vacancy", "site": ["O", "8f", 0, 0.2042, 0.5067]}, "method": {"name": "r²SCAN supercell at one k-point, searched from several starting structures in PBEsol, corrected for its size, and set against HSE06's band edges", "program": "VASP 6.6.1, with our DFT code for the band edges and the permittivity, and pydefect 0.10.1 for the correction", "known_error": "Seven anion vacancies' levels were 0.6 eV from measured ones on average; formation energies were 0.5 eV off for Schottky and Frenkel pairs, nearly all in halides, and a like calculation of neutral oxygen vacancies was 0.8 eV off."}, "notes": ["The remaining notes are on the crystal's structure and ground state.", "The gap in r²SCAN is typically 20 to 30% too narrow, by our tests."], "caution": "Some of these results are doubtful; see the notes after them.", "structure": {"cell": {"a": 7.754, "b": 7.307, "c": 6.038}, "sites": [["Li", "8e", 0.1612, 0, 0], ["Li", "8g", 0.1474, 0.2721, 0.25], ["Ge", "4c", 0, 0.6601, 0.25], ["O", "8f", 0, 0.2042, 0.5067], ["O", "8g", 0.1951, 0.5366, 0.25]], "relaxed_in": "r²SCAN", "starting_structure": "a measured one from the Crystallography Open Database"}, "values": {"host_band_gap_eV": 6.19, "stable_charges": [2, 1, 0], "further_charges_may_be_stable": true, "transition_levels": [{"charges": "+2/+1", "above_valence_band_eV": 2.05, "below_conduction_band_eV": 4.14}, {"charges": "+1/0", "above_valence_band_eV": 2.52, "below_conduction_band_eV": 3.67}], "formation_energy_with_fermi_level_at_valence_band_top_eV": {"+2": -3.52, "+1": -1.47, "0": 1.05}, "formation_energy_with_fermi_level_in_mid_gap_eV": 1.05, "growth_for_these_energies": {"favours_the_defect": "most", "chemical_potentials_from_elements_at_0_K_eV": {"O": -3.72}, "in_equilibrium_with": ["elemental Ge", "solid Li₂O from the Materials Project"]}, "opposite_growth": {"chemical_potentials_from_elements_at_0_K_eV": {"O": -1.1}, "in_equilibrium_with": ["O₂ gas at 1000 K and 1 bar"], "adds_to_formation_energy_eV": 2.62}, "unpaired_electrons": {"+2": 0, "+1": 1, "0": 0}, "capture_of_a_carrier": {"charge_before": 1, "captures": "electron", "zero_phonon_line_eV": 3.67, "relaxation_energy_eV": 1.35, "mean_phonon_energy_meV": 64, "huang_rhys_factor": 21.1, "classical_barrier_to_nonradiative_capture_eV": 0.99, "emission_peak_if_radiative_eV": 2.32, "emission_width_at_300_K_eV": 0.75}}, "ground_state": {"method": "r²SCAN", "program": "our DFT code", "energy_above_hull_meV_per_atom": 0, "magnetic_order": "none"}, "notes_on_the_results": {"notes": ["Charges from +2 to 0 were calculated, in a supercell of 72 atoms whose images lie 9.5 Å apart. There, at one mean-value k-point, away from Γ, VASP relaxed seven defect structures with PBEsol, and then, with r²SCAN, the best at each charge that the defect held. A relaxation stops, often at its first step in the second functional, once it is predicted to gain under 4 meV more in the first or 8 meV in the second, and that gain is counted. One that runs out of steps may have up to 50 meV left. The size correction (after Kumagai and Oba) uses a static permittivity of 6.5 to 7.4 by axis. Of two sites it is on the one that is lowest at a charge of +2, by 0.61 eV in PBEsol. Its other charges were started only there, and on another site its levels may differ.", "Aligned by the mean electrostatic potential, HSE06's valence-band top lies 0.83 eV below r²SCAN's, and its conduction-band bottom 0.31 eV above r²SCAN's, whose gap is 5.05 eV with the supercell's settings. Unless it is said below, a deep level stays put while those edges move, so its depth changes by that edge's shift.", "At a charge of +2, its nearest Ge (at first 1.77 Å away) moves about 0.8 Å outwards, and its 4 nearest Li (at first 1.95 to 1.99 Å away) move by 0.2 to 0.5 Å outwards. At a charge of +1, with one unpaired electron and 87% of the atoms' spin on one Ge and three O, its nearest Ge (at first 1.77 Å away) moves by under 0.05 Å on average, and its 4 nearest Li (at first 1.95 to 1.99 Å away) move by 0.2 to 0.4 Å outwards. At a charge of 0, its nearest Ge (at first 1.77 Å away) moves about 0.25 Å inwards, and its 4 nearest Li (at first 1.95 to 1.99 Å away) move about 0.15 Å outwards.", "At a charge of +1 the defect can capture an electron from the conduction-band bottom, which frees 3.67 eV. The atoms then move, by 2.6 amu^½ Å in mass-weighted distance, and give 1.35 eV to phonons, so the emission peaks at 2.32 eV. Of that relaxation, 0.46 eV is the correction for the cell's size, mostly for the ions' polarisation beyond it. The motion and its forces are only those within the cell. By the forces that set off that motion, the phonons' mean energy is 64 meV, and so the Huang–Rhys factor is 21. That makes the band 0.69 eV wide at half its height in the cold, and 0.75 eV at 300 K. The two states' parabolas cross 0.99 eV up, which is the classical barrier to capture without light. Any error in HSE06's gap passes into these energies. Stiff modes rule the phonons' mean energy, so the Huang–Rhys factor is a lower bound. The electron is taken from its band's edge, though by this method it first traps itself in this crystal, by 0.39 eV, which would lower the zero-phonon line by as much. In our tests in GaN, this method's emission peaks were 0.15 to 0.9 eV too low.", "No run was made at a negative charge, since the search stops where PBEsol shows no level of the defect's own for more electrons, so such a state isn't ruled out.", "O₂ is taken as no richer than at 1000 K and 1 bar, and all else is at 0 K. With the Fermi level less than 1.76 eV above the valence-band top its energy is below zero, so it would form until it had pushed the Fermi level back.", "HSE06 often makes so wide a gap too narrow, by a few tenths of an eV or, in the widest, by over 2 eV, so levels may lie further from one edge or both than is given, and one just inside the true gap may be missed. The edges' error also passes into the formation energies of charged states, and of those with a shallow or localised carrier.", "The remaining notes are on the crystal's structure and ground state.", "Learned potentials relaxed some other structures of this formula and put them higher, and DFT didn't calculate them, so one may still be lower."]}, "run_times": {"this_property": ["Our DFT code, r²SCAN single point (18 atoms, 60 k-points): 8 s on 4 vCPUs (Intel Xeon 6975P-C).", "Our DFT code, HSE06 single point (18 atoms, 32 k-points): 9 s on 16 vCPUs (AMD EPYC 9R45).", "Our DFT code, r²SCAN single point with band energies (18 atoms, 108 k-points, bands at 4 k-points): 9 s on 4 vCPUs (Intel Xeon 6975P-C).", "Our DFT code, r²SCAN DFPT Γ-point phonons, permittivity and Born charges with their ground state (18 atoms, 60 k-points, further k-points of its own for the field's response): 24 s on 16 vCPUs (AMD EPYC).", "pydefect, finite-size charge corrections, 8 runs: 2 to 5 s each on 4 vCPUs (Intel Xeon), summing to 23 s.", "Its runs, timed or not, include those on the perfect crystal, and any on an element, but not those behind its hull of competing phases."]}}